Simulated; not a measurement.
{"formula": "EuZnGeS4", "space_group": "Fddd", "property": "a calculation that gave no result", "of": "the band gap in LAK, TASK, mTASK or HLE17, semilocal stand-ins for a hybrid", "method": {"name": "a meta-GGA made for gaps, starting from the crystal as relaxed in r²SCAN", "program": "VASP 6.6.1", "settings": {"functional": "TASK"}, "in_general": "Each meta-GGA is self-consistent on the ground state's structure and magnetic order, without spin–orbit coupling. Against measured gaps, our mean signed errors for s–p semiconductors and for insulators over 4.5 eV were: TASK +0.1 and −0.5 eV, mTASK +0.4 and +0.5, LAK −0.2 and −2.4, HLE17 −0.3 and −1.7, and r²SCAN −0.6 and −2.5. All were low for oxides with empty d shells, and TASK averaged −0.7 in oxides and fluorides. VASP gives the levels, and our own scripts find the band edges. Any check in GPAW calls Libxc through a wrapper of our own for LAK and HLE17, and makes some of its PAW files afresh.", "caveats": ["Its measured Zn–S and Ge–S bonds are about equally long, so Zn and Ge are probably mixed in the real crystal. Here they are ordered."]}, "notes": ["Its times may leave out other runs that it had begun."], "structure": {"origin_choice": 2, "cell": {"a": 12.191, "b": 20.428, "c": 20.531}, "sites": [["Eu", "8a", 0.125, 0.125, 0.125], ["Eu", "8b", 0.125, 0.125, 0.625], ["Eu", "16g", 0.125, 0.125, 0.3695], ["Zn", "32h", 0.0873, 0.2958, 0.2467], ["Ge", "32h", 0.1304, 0.2598, 0.7526], ["S", "32h", 0.0086, -0.0012, 0.9115], ["S", "32h", 0.0053, 0.2505, 0.6684], ["S", "32h", 0.0094, 0.344, 0.4998], ["S", "32h", 0.0176, 0.0795, 0.751]], "relaxed_in": "r²SCAN", "starting_structure": "a measured one from the Crystallography Open Database"}, "notes_on_the_results": {"notes": ["It was stopped before it finished."]}, "run_times": {"this_calculation": ["VASP, TASK ground state and band-edge search, including its r²SCAN start, unfinished (56 atoms, 3×3×3 k-mesh, spin-polarised): 13 h on 60 vCPUs (AMD EPYC)."]}}